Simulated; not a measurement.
{"formula": "Ca4Al2Si2O11", "space_group": "C2", "property": "surface energy and band edges", "of": {"face": "(1 0 0)", "termination": "Ca, with half a plane of O at 0.12 Å and O at 0.32 Å beneath it as cut"}, "method": {"name": "r²SCAN on a slab, with HSE06 for the band edges that are marked so", "program": "dft", "known_error": "In our tests on ten faces, ionisation energies were on average 0.4 eV off in HSE06 and 0.8 in r²SCAN, and up to 1.1 and 1.7 too low (MgO), and seven faces' affinities 0.3 and 0.4 eV off on average, and up to 0.9 and 1.2; the surface energy is untested."}, "notes": ["The band edges are the crystal's own, and leave out the face's states in the gap.", "The cut isn't flat, but goes round some atoms.", "The slab is bare and stoichiometric. A learned potential (PET-OMat) chose its cut and starting positions, from which r²SCAN relaxed it, with its middle held. A reconstruction may have been missed.", "The remaining notes are on the crystal's structure and ground state.", "The gap in r²SCAN is typically 20 to 30% too narrow, by our tests."], "caution": "Some of these results are doubtful; see the notes after them.", "values": {"surface_energy_J_per_m2": 1.47, "ionisation_energy_eV": 5.84, "electron_affinity_eV": 0.27, "ionisation_energy_hse06_eV": 6.61, "electron_affinity_hse06_eV": 0.04, "gap_at_face_eV": 3.99, "filled_surface_states_above_valence_top_eV": 0.5, "empty_surface_states_below_conduction_bottom_eV": 1.08, "tensile_surface_stress_averaged_over_directions_N_per_m": 1.1, "outer_atoms_move_out_from_slab_middle_A": {"Ca": 0.16}}, "structure": {"cell": {"a": 9.146, "b": 5.206, "c": 9.125, "beta": 109.52}, "sites": [["Ca", "2a", 0, 0, 0], ["Ca", "2b", 0, 0.5685, 0.5], ["Ca", "4c", 0.2382, 0.5061, 0.2215], ["Al", "4c", 0.1277, 0.507, 0.8793], ["Si", "4c", 0.1095, 0.0157, 0.3389], ["O", "2a", 0, 0.5334, 0], ["O", "4c", 0.0163, 0.7931, 0.7535], ["O", "4c", 0.0203, 0.2893, 0.2812], ["O", "4c", 0.1662, 0.9541, 0.5193], ["O", "4c", 0.2249, 0.2251, 0.9906], ["O", "4c", 0.2483, 0.9957, 0.2622]], "relaxed_in": "r²SCAN", "starting_structure": "a calculated one from the Materials Cloud three-dimensional crystals database, as copied in the data set Massive Atomic Diversity", "slab": {"atoms": 95, "thickness_A": 21.6, "surface_cell": {"a": 5.21, "b": 9.12, "gamma": 90.0}}}, "ground_state": {"method": "r²SCAN", "program": "dft", "energy_above_hull_meV_per_atom": 34, "magnetic_order": "none"}, "notes_on_the_results": {"notes": ["Relaxing moves O atoms by up to 2.1 Å, so the values are of a face that has rearranged, and may no longer end as it was cut.", "The lowest of the face's empty states lies only 1.35 eV under the vacuum level, and so may reach well outside the face.", "The cut breaks 33.7 Ca–O (2.43 to 2.87 Å) and 8.4 Al–O (1.86 to 1.98 Å) bonds per nm², besides 4.2 Ca–O (3.17 Å) contacts, for the two new faces together.", "Another cut of this face gives 1.45 J/m²."]}, "run_times": {"this_property": ["The learned potential PET-OMat, first guess at the structure, which DFT may not use (19 atoms): 9 s on 4 vCPUs (Intel Xeon).", "The learned potential PET-OMat, screening and relaxations of candidate slabs, 4 runs (at most 128 atoms): from 2.0 min (1 face) to 12 min (15 faces) on 16 vCPUs (AMD EPYC), summing to 24 min.", "r²SCAN single point, 23 runs: from 13 s (57 atoms, 6 k-points, cell with vacuum) to 4.7 min (95 atoms, 66 k-points, cell with vacuum) on 16 vCPUs, summing to 34 min.", "r²SCAN single point, 5 runs: from 16 s (19 atoms, 72 k-points) to 2.9 min (57 atoms, 12 k-points, cell with vacuum) on 4 vCPUs, summing to 4.7 min.", "r²SCAN single point, 2 runs (cell with vacuum): 40 s (114 atoms, 6 k-points) and 47 s (76 atoms, 9 k-points) on 16 vCPUs (AMD EPYC).", "r²SCAN relaxation in a fixed cell (114 atoms, 4 k-points, cell with vacuum, 12 steps): 2.0 min on 16 vCPUs (AMD EPYC).", "r²SCAN relaxation in a fixed cell, 2 runs (cell with vacuum, 6 steps): 66 s (57 atoms, 8 k-points) and 75 s (76 atoms, 4 k-points) on 4 vCPUs (AMD EPYC).", "r²SCAN relaxation in a fixed cell, 7 runs (cell with vacuum): from 27 s (57 atoms, 8 k-points, 7 steps) to 2.7 min (190 atoms, 4 k-points, 8 steps) on 16 vCPUs (AMD EPYC), summing to 7.7 min.", "r²SCAN single point with band energies, 5 runs (cell with vacuum): from 95 s (95 atoms, 12 k-points, bands at 18 k-points) to 5.5 min (190 atoms, 6 k-points, bands at 14 k-points) on 16 vCPUs (AMD EPYC), summing to 14 min.", "r²SCAN single point with band energies, 2 runs (19 atoms, bands at 1 k-point): 9 s (24 k-points) and 9 s (32 k-points) on 4 vCPUs (AMD EPYC).", "HSE06 single point with band energies (19 atoms, 24 k-points, bands at 1 k-point): 22 s on 16 vCPUs (AMD EPYC).", "HSE06 single point, 5 runs (cell with vacuum): from 64 s (57 atoms, 6 k-points) to 2.7 min (114 atoms, 4 k-points) on 16 vCPUs (AMD EPYC), summing to 7.7 min.", "Together these used 25 vCPU-hours.", "These runs were for 7 cuts of its faces together."]}}